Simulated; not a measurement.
{"film": "amorphous WO₃", "guest": "La", "charge": "+3", "method": "Plane-wave PAW DFT in our DFT code, at Γ, in fixed periodic cells with one added atom of the guest. Many starts were proposed by a learned potential, and r²SCAN found every structure here, with a cutoff of 330 eV, coarse grids and a held total spin. Energies are single points at those structures, with a free spin and the program's search for lower electronic states, in r²SCAN, r²SCAN+rVV10 and PBEsol at 570 eV, and in HSE06 and DD-PBE0 at 510 eV. (The cutoffs are smooth, and the program's warnings quote their upper ends, 10% higher.) Another method may prefer another site, spin or path than r²SCAN's. DD-PBE0 is PBE0 with 1/ε∞ of exact exchange, here 0.29. A full shell with a wide gap was tested for a magnetic state only in r²SCAN. There is no spin–orbit coupling, and no thermal or zero-point term. A cell's highest filled and lowest empty Kohn–Sham levels are given where they lie at the guest, shifted for its images, which can put them outside the gap.", "cells": "The film is modelled by 6 periodic cells, with no surface, which were chosen from 7 for a low energy and a wide gap. First the learned potential PET-MAD-S 1.6 quenched them from the melt at a median rate of about 70 K/ps, with springs to keep hot anions from pairing. r²SCAN, in an earlier build of our DFT code, then aged each by keeping whichever of over 100 local disturbances lowered it, and r²SCAN+rVV10 relaxed it to zero stress. The cells that are wide enough to use are open ones, with large voids and many terminal O. This record uses 2 of them.", "check_against_measurements": "This film and charge haven't been checked. In the method's main check, which it missed, singly charged ions' barriers in SiO₂ and As₂Se₃ were about a quarter too low. Six looser comparisons were from 56% too low to 31% too high, and four disputed or doubtful measurements were missed by factors of 2 to 9.", "known_errors": "Cells' barriers scatter by a median 21% of their mean. A missed chain leaves a barrier too high, and a missed site too low. Searched twice as hard from another seed, 11 barriers under 2.8 eV moved by a mean of 7% (37% at worst). Higher ones are usually too high: 11 moved by a mean of 12% (39% at worst), mostly downwards. The RPA, at r²SCAN's structures, differed from 113 full shells' barriers by a mean of 4%, and VASP's r²SCAN from 14 barriers by 1%. In cells four times as large, 9 barriers at charge +1 moved by a mean of 1.4%, and 3 other saddles weren't found again. Real films have rarer and deeper traps, and other defects, than a few small cells do.", "film_alone": {"atoms_in_a_cell": {"O": 81, "W": 27}, "density_g_per_cm3": 5.0, "gap_at_Γ_eV": {"r²SCAN": 2.71, "r²SCAN+rVV10": 2.71, "PBEsol": 2.35, "HSE06": 3.7, "DD-PBE0": 4.81}}, "definitions": "A cell's barrier is the highest top on the lowest chain of hops found that takes the guest from its lowest site to a site at least 10 Å away, and counts from the lowest site. The search, in r²SCAN, pulled the guest from the low sites in many directions, ran elastic bands between some of them, converged the saddles that mattered, and relaxed to both sides of each. The other methods were run only at the first site and r²SCAN's one or two highest tops, so they can miss their own highest. It's that atom's own barrier, with no field and no other defect. The charge is the whole cell's, and the barrier has no correction for its images. The film's strain energy is that of its atoms as they stand, with the guest taken away, over the untouched film. Its lasting change compares the last site with the first, each emptied and relaxed. Two of the film's atoms count as bonded up to 0.33 Å over their covalent radii's sum, unless both are Si, Ge, B or P and they share two or more N, O or C neighbours. A bond is listed as broken or made only if their distance also changes by over 0.5 Å, and a metal's contacts with metals, Si or Ge aren't listed.", "this_charge's_mean_energy_over_the_stablest_at_mid-gap_eV": {"r²SCAN": 0.0, "HSE06": 0.0}, "methods_spread_percent_of_r²SCAN's": 13, "methods_agree_on_the_cells'_order": true, "rates": {"about": "log₁₀ of the rate a second of such a move, from each method's mean barrier, with an assumed prefactor of 10¹³ a second, no field, and the film and the charge unchanged. An error of 0.2 eV is 1.5 powers of ten at 400 °C.", "100 °C": {"r²SCAN": -17.1, "r²SCAN+rVV10": -18.7, "PBEsol": -15.0, "HSE06": -17.5, "DD-PBE0": -18.1, "r²SCAN's_slowest_and_fastest_cells": [-22.2, -12.0]}, "400 °C": {"r²SCAN": -3.7, "r²SCAN+rVV10": -4.6, "PBEsol": -2.5, "HSE06": -3.9, "DD-PBE0": -4.2, "r²SCAN's_slowest_and_fastest_cells": [-6.5, -0.9]}}, "by_cell": {"cell 1": {"search": "300 pulls and 9 bands met 177 sites and 30 converged saddles, in 18,188 force calls, of which the last 261 gained little or nothing.", "r²SCAN": {"lowest_site": {"film's_bonds_changed": {"broken": {"W–O": 7}, "made": {"W–O": 7}}, "neighbours_Å": "O 2.29, O 2.36, O 2.56, O 2.56, O 2.59, O 2.65, O 2.74, O 2.82", "guest's_Bader_charge_e": 2.31, "cell's_moment_μB": 0, "film's_strain_energy_eV": 1.76, "atoms_within_3.6_Å_of_the_guest_xyz": "O 1.68 0.32 -1.51; O -2.19 0.67 0.57; O 0.15 -0.82 2.42; O 0.18 1.71 1.90; O -1.59 -1.86 0.86; O -0.15 -1.95 -1.78; O 2.42 0.04 1.28; O 0.94 -2.61 0.48; W -3.04 -0.82 1.08; O -2.37 0.57 -2.30; W 0.21 -2.66 2.16"}, "highest_top": {"distance_from_the_lowest_site_Å": 10.2, "film's_bonds_changed_since_then": {"made": {"W–O": 1}}, "neighbours_Å": "O 2.13, O 2.27, O 2.97, O 3.06", "guest's_Bader_charge_e": 2.32, "cell's_moment_μB": 0, "film's_strain_energy_eV": 2.41, "atoms_within_3.6_Å_of_the_guest_xyz": "O 0.68 1.06 -1.72; O -2.12 0.64 -0.47; O 2.58 1.10 0.99; O -0.73 -2.95 -0.35; O 0.18 3.07 -0.19; W 0.01 2.73 -2.15"}, "hops": [{"top_eV": 1.19, "neighbours_at_the_top_Å": "O 2.22, O 2.33, O 2.39, O 2.51", "next_site_eV": 0.54, "neighbours_there_Å": "O 2.34, O 2.40, O 2.42, O 2.48, O 2.60, O 3.08", "guest_moves_Å": 5.3, "film's_largest_move_Å": 0.9, "lesser_sites_passed": 2}, {"top_eV": 1.69, "top_is": "the highest point of a pull or a band, as no saddle converged", "neighbours_at_the_top_Å": "O 2.25, O 2.31, O 2.41, O 2.82, O 2.97, O 3.27", "next_site_eV": 0.5, "neighbours_there_Å": "O 2.31, O 2.31, O 2.38, O 2.40, O 2.61", "guest_moves_Å": 3.9, "film's_largest_move_Å": 1.8}, {"top_eV": 1.61, "neighbours_at_the_top_Å": "O 2.28, O 2.40, O 2.43, O 2.49, O 2.57, O 2.97, O 3.13, O 3.15", "next_site_eV": 0.07, "neighbours_there_Å": "O 2.38, O 2.46, O 2.51, O 2.52, O 2.53, O 2.61, O 2.64, O 2.66", "guest_moves_Å": 3.7, "film's_largest_move_Å": 0.7}, {"top_eV": 1.79, "neighbours_at_the_top_Å": "O 2.25, O 2.30, O 2.35, O 2.41", "next_site_eV": 1.0, "neighbours_there_Å": "O 2.29, O 2.38, O 2.48, O 2.51, O 2.58, O 2.73", "guest_moves_Å": 3.0, "film's_largest_move_Å": 0.7, "lesser_sites_passed": 1}, {"top_eV": 1.66, "neighbours_at_the_top_Å": "O 2.18, O 2.37, O 2.42, O 2.77, O 3.00, O 3.23", "next_site_eV": 0.95, "neighbours_there_Å": "O 2.28, O 2.34, O 2.38, O 2.43, O 2.88", "guest_moves_Å": 2.8, "film's_largest_move_Å": 0.7, "lesser_sites_passed": 1}, {"neighbours_at_the_top_Å": "O 2.13, O 2.27, O 2.97, O 3.06", "next_site_eV": 1.54, "neighbours_there_Å": "O 2.17, O 2.27, O 2.38", "guest_moves_Å": 2.6, "film's_largest_move_Å": 0.6}], "film's_bonds_changed_at_the_end": {"made": {"W–O": 1}}, "lasting_change_in_the_film_eV": -0.29}}, "cell 2": {"search": "10 paths that a learned potential proposed, 576 pulls and 12 bands met 248 sites and 69 converged saddles, in 30,405 force calls, of which the last 7,239 gained little or nothing.", "r²SCAN": {"lowest_site": {"film's_bonds_changed": {"broken": {"W–O": 9}, "made": {"W–O": 9}}, "neighbours_Å": "O 2.37, O 2.40, O 2.44, O 2.46, O 2.49, O 2.55, O 3.29", "guest's_Bader_charge_e": 2.37, "cell's_moment_μB": 0, "film's_strain_energy_eV": 0.95, "atoms_within_3.6_Å_of_the_guest_xyz": "O -2.09 -0.35 1.07; O -0.05 -2.34 0.53; O -1.10 -1.10 -1.88; O 1.83 -1.00 -1.32; O -1.03 2.27 0.08; O 1.67 -0.79 1.75; O 1.78 1.81 2.09"}, "highest_top": {"distance_from_the_lowest_site_Å": 9.0, "film's_bonds_changed_since_then": {"broken": {"W–O": 2}, "made": {"W–O": 1}}, "neighbours_Å": "O 2.30, O 2.32, O 2.36, O 2.44", "guest's_Bader_charge_e": 2.34, "cell's_moment_μB": 0, "film's_strain_energy_eV": 1.94, "atoms_within_3.6_Å_of_the_guest_xyz": "O -1.31 -1.47 1.18; O 0.93 -1.29 -1.70; O 1.14 1.63 1.27; O -2.12 1.19 0.17; O -1.49 -2.27 -2.27; O -1.31 2.39 2.29"}, "hops": [{"top_eV": 1.03, "neighbours_at_the_top_Å": "O 2.37, O 2.38, O 2.39, O 2.44, O 2.48", "next_site_eV": 0.45, "neighbours_there_Å": "O 2.36, O 2.37, O 2.37, O 2.44, O 2.52", "guest_moves_Å": 0.2, "film's_largest_move_Å": 2.8}, {"top_eV": 2.22, "neighbours_at_the_top_Å": "O 2.37, O 2.37, O 2.40, O 2.44, O 2.67, O 3.16", "next_site_eV": 1.56, "neighbours_there_Å": "O 2.28, O 2.40, O 2.42, O 2.44, O 2.55", "guest_moves_Å": 2.1, "film's_largest_move_Å": 2.0, "lesser_sites_passed": 1}, {"top_eV": 2.58, "neighbours_at_the_top_Å": "O 2.30, O 2.32, O 2.39, O 2.50, O 2.95", "next_site_eV": 1.44, "neighbours_there_Å": "O 2.26, O 2.37, O 2.37, O 2.50, O 2.87", "guest_moves_Å": 4.7, "film's_largest_move_Å": 1.8, "lesser_sites_passed": 1}, {"top_eV": 2.6, "neighbours_at_the_top_Å": "O 2.30, O 2.32, O 2.36, O 2.44", "next_site_eV": 2.14, "neighbours_there_Å": "O 2.42, O 2.44, O 2.47, O 2.48, O 2.60, O 3.06", "guest_moves_Å": 4.0, "film's_largest_move_Å": 1.4, "lesser_sites_passed": 1}], "film's_bonds_changed_at_the_end": {"broken": {"W–O": 2}, "made": {"W–O": 1}}, "lasting_change_in_the_film_eV": -0.21}}}, "doubts": ["Some of these results are doubtful; see the notes after them."], "notes_on_the_results": {"doubts": ["The search in cell 1 was still finding lower chains or sites near its end."]}, "run_times": ["further relaxations at one charge, in r²SCAN at the searches' cutoff, in our DFT code, 2 runs (109 atoms): 4,871 to 12,540 s each on 8 vCPUs (Intel Xeon).", "a stretch of the search for hops, in r²SCAN at the searches' cutoff, in our DFT code, 10 runs (109 atoms): 4,163 to 8,355 s each on 16 vCPUs (AMD EPYC, AMD EPYC 9755, Intel Xeon, Intel Xeon 6975P-C, Intel Xeon Platinum 8488C).", "single points in r²SCAN, with the search for lower states, in our DFT code, 8 runs (108 to 109 atoms): 259 to 861 s each on 8 vCPUs (AMD EPYC 9755, Intel Xeon 6975P-C).", "single points in r²SCAN, then r²SCAN+rVV10, then PBEsol, with the search for lower states, in our DFT code, 6 runs (109 atoms): 214 to 337 s each on 8 vCPUs (AMD EPYC 9755, Intel Xeon 6975P-C).", "single points in HSE06, then DD-PBE0, with the search for lower states, in our DFT code, 6 runs (109 atoms): 20 to 26 s each on one H100.", "relaxations of the film with the guest taken out, in r²SCAN at the searches' cutoff, in our DFT code, 2 runs (108 atoms): 332 to 392 s each on 4 vCPUs (AMD EPYC 9755).", "searches for saddles and their ends with a learned potential, and not DFT, 2 runs (109 atoms): 539 to 609 s each on one shared H100.", "saddles from proposed paths, in r²SCAN at the searches' cutoff, in our DFT code (109 atoms): 19,482 s on 8 vCPUs (Intel Xeon).", "a stretch of the search for hops, in r²SCAN at the searches' cutoff, in our DFT code, 2 runs (109 atoms): 136 to 1,520 s each on one H100."]}